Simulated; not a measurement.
{"material": "amorphous SiO₂/largely crystalline HfO₂ with an oxide layer of 50% Dy and 50% Ga", "family": "dipole layers between amorphous silica and largely crystalline hafnia", "design": {"dopant": "Ga", "codopant": "Dy", "share": 50}, "added_cations_1e14_per_cm2": {"Dy": 3.63, "Ga": 3.63}, "method": "Learned potentials made this structure. NEP89 quenched the two films, and PET-MAD relaxed them, and then, with every mass set to 25 u, melted the middle of the stack at 5000 K, held it at 3200 K for 4.5 ps, cooled it to 1400 K in 9 ps and then to 100 K, and relaxed it. r²SCAN in our DFT code at 500 eV (PAW, Γ point, dipole correction) then relaxed it for up to 12 steps, towards 0.12 eV/Å. Atoms tagged 0 stayed where the potentials put them, and those tagged 2 moved as one body. The undoped stacks' and crystalline oxides' values were calculated beforehand in our DFT code, with the same PAW files. A threshold shift is the vacuum step of a blank, which is the same stack with a layer of HfO₂, less this stack's. The learned potential is poor for open 4f shells, so it melted Y in place of Dy, and only the DFT relaxation tells the two apart. There Dy is trivalent, with its 4f electrons held in the core, so their levels are left out of the gap.", "check_against_measurements": "This method missed its check: for six elements, differences between mean shifts were 0.32 V off, where 0.25 was allowed and predicting no change gives 0.44. That supports a large change's direction, and not its size. The other quantities are unchecked. Measured with Dy alone, in other stacks: about −0.25 V from a 1 nm cap, of which an unknown share reached the interface (Van Elshocht et al., Journal of Vacuum Science and Technology B 27, 209, 2009). No measured shift was compared for Ga.", "limits": "There is no silicon channel, gate metal or fixed charge, and the layer was put at the interface by hand. The potentials have no explicit long-range electrostatics. PET-MAD's energies favour large dipoles more than r²SCAN's do, so it probably exaggerates differences between layers. The slab's free faces can set its gap. The melt's height is fixed by an assumed volume for each oxide, which the added thickness mostly repeats.", "note": "This is one small glass. Its step scatters from glass to glass by 0.6 to 1.2 V, depending on the layer, so only the mean of many is a prediction. A state's shares are as our DFT code divides it among the atoms, and another division would give other shares.", "caution": "Some of these results are doubtful; see the notes after them.", "zero_of_the_shifts": "The blank only adds HfO₂ to HfO₂, which should shift nothing, yet its vacuum step lies 0.26 ± 0.05 V from that of the stack with no layer, for an unknown cause. So the zero of these shifts is unsure by about that much, and those from the blank were mostly more negative than the measured ones. This layer's mean shift is negative from the blank and positive from the stack with no layer, so the calculation doesn't show which way it moves a threshold.", "threshold_shift_of_all_cells_V": {"mean": -0.204, "standard_error": 0.069, "cells": 127, "mean_from_the_stack_with_no_layer": 0.061}, "r2SCAN": {"vacuum_step_hafnia_less_silica_eV": -2.004, "slab_gap_eV": 3.379, "highest_filled_state_shares": {"Si": 0.01, "O": 0.94, "Hf": 0.02, "Dy": 0.03, "Ga": 0.0}, "lowest_empty_state_shares": {"Si": 0.0, "O": 0.48, "Hf": 0.51, "Dy": 0.0, "Ga": 0.0}, "threshold_shift_V": 0.844, "largest_force_left_eV_per_angstrom": 0.044, "dopants": {"Dy": {"effective_coordination_number": 5.54, "oxygen_bond_angstrom": 2.272, "share_of_its_oxygens_on_Si": 0.6, "share_of_its_oxygens_on_Hf": 0.45}, "Ga": {"effective_coordination_number": 4.12, "oxygen_bond_angstrom": 1.871, "share_of_its_oxygens_on_Si": 0.33, "share_of_its_oxygens_on_Hf": 0.67}}, "Si_O_Si_bridges": 41, "oxygens_on_one_Si": 14, "O_O_bonds": 0}, "structure_from_the_learned_potentials": {"cell_angstrom": [10.5, 10.5, 29.0], "elements": "Si Si O O Si O Si O Si Si O O O O O O Si O O Si O O Si O O O O O Si O O O O Si O O Si Si O O Si O Si Si O O Si Si O O O O O O Si O O O O O O O Si O O Si O Si Si O O Si O O O O O O Hf O Hf O O O Hf O O O O O O O Hf O O Hf O O O Hf O Hf Hf Hf Hf O Hf O Hf Hf O Hf O O O O O Hf O O Hf Hf O O Hf Hf O O O O O O O O O Hf Hf O O O Hf O Hf Hf O Dy O O Ga Dy Dy O O O Ga Dy Ga O Ga O O O O O", "tags": "01010000111000011101111001001111111001100001110001010110001110011110111022211112211121111122122211112122122121122121211221212111121112221121111211111111111111111111", "positions_angstrom": [[4.026, 0.804, 6.073], [9.314, 3.881, 10.598], [7.85, 9.579, 5.227], [7.649, 6.544, 9.958], [6.425, 9.243, 5.985], [7.815, 1.216, 8.441], [9.622, 6.257, 5.902], [5.628, 2.714, 8.72], [4.766, 8.409, 10.459], [3.417, 8.769, 15.248], [2.139, 5.884, 12.16], [0.784, 2.546, 5.382], [5.471, 4.987, 5.433], [0.204, 5.222, 5.202], [9.85, 6.064, 7.521], [5.485, 7.793, 9.144], [6.962, 2.17, 9.488], [1.532, 9.798, 9.249], [6.724, 6.075, 7.494], [6.352, 6.434, 9.023], [10.28, 4.178, 9.373], [3.509, 3.89, 10.183], [3.302, 0.582, 10.837], [9.876, 7.841, 5.555], [8.093, 5.905, 5.393], [7.966, 9.947, 12.696], [2.8, 4.302, 5.321], [1.184, 4.244, 7.395], [8.078, 6.371, 11.516], [6.536, 1.439, 10.9], [1.456, 6.132, 9.384], [2.607, 1.504, 9.66], [9.77, 1.592, 14.006], [4.628, 4.012, 9.057], [5.549, 5.197, 9.638], [3.598, 0.368, 7.606], [8.024, 10.09, 8.35], [2.01, 6.796, 10.774], [4.173, 5.252, 13.783], [4.524, 2.376, 5.917], [1.084, 0.961, 5.685], [5.212, 10.276, 5.601], [9.383, 9.387, 5.797], [8.674, 9.322, 11.357], [9.967, 2.774, 11.598], [10.248, 9.742, 15.004], [1.238, 4.073, 5.783], [2.177, 0.593, 8.395], [4.113, 4.438, 7.574], [5.855, 0.806, 13.487], [6.049, 7.687, 5.586], [4.281, 9.964, 10.219], [2.629, 0.649, 5.205], [8.04, 9.508, 9.869], [10.418, 2.858, 13.147], [6.734, 9.429, 7.587], [9.28, 9.691, 7.402], [1.032, 0.646, 7.273], [7.924, 3.376, 9.96], [4.06, 1.606, 11.827], [0.993, 7.998, 11.125], [10.432, 10.447, 5.104], [4.257, 4.004, 6.017], [5.627, 3.37, 12.643], [9.207, 5.217, 11.474], [1.045, 9.564, 10.786], [10.094, 10.105, 11.221], [0.467, 5.274, 8.415], [5.684, 1.808, 12.241], [8.814, 7.786, 11.821], [3.453, 7.461, 10.596], [6.55, 6.152, 5.9], [5.514, 9.8, 23.084], [7.98, 8.38, 21.742], [2.965, 9.923, 23.197], [1.481, 2.731, 19.433], [3.408, 8.588, 17.722], [0.177, 1.169, 21.182], [2.304, 3.106, 17.652], [10.488, 9.951, 23.24], [9.816, 1.376, 22.888], [3.229, 1.59, 16.618], [0.138, 8.142, 21.089], [0.897, 3.573, 16.319], [9.583, 4.714, 22.755], [0.808, 8.127, 17.548], [1.535, 2.624, 13.346], [6.672, 5.41, 18.086], [6.547, 3.359, 19.586], [0.235, 4.77, 21.174], [3.076, 6.581, 23.125], [8.004, 4.528, 21.571], [5.587, 1.592, 19.198], [0.58, 3.04, 23.034], [8.449, 6.406, 23.215], [6.736, 9.985, 21.514], [9.148, 2.768, 19.047], [5.808, 3.439, 15.414], [5.37, 5.185, 21.008], [2.535, 6.795, 17.751], [5.544, 1.324, 21.279], [4.962, 8.652, 19.036], [4.219, 8.263, 22.636], [1.909, 3.036, 21.508], [7.6, 9.842, 17.518], [2.732, 8.29, 21.222], [1.621, 9.986, 21.591], [2.94, 7.203, 15.651], [4.271, 1.076, 22.888], [10.369, 1.235, 19.108], [8.33, 6.508, 19.997], [9.641, 8.055, 22.792], [0.389, 6.466, 23.096], [4.199, 6.712, 19.047], [2.81, 4.828, 21.281], [1.336, 6.504, 19.391], [5.797, 1.767, 23.896], [4.976, 4.804, 18.99], [9.171, 10.19, 18.632], [8.667, 2.986, 23.596], [6.945, 6.355, 21.698], [8.252, 4.504, 19.263], [8.055, 0.896, 22.166], [6.574, 10.11, 19.519], [4.339, 4.964, 22.79], [6.171, 4.998, 14.255], [6.072, 6.926, 15.157], [3.238, 4.899, 17.587], [6.518, 1.126, 17.499], [3.496, 3.04, 22.959], [5.47, 8.243, 20.975], [4.133, 0.102, 18.944], [7.037, 5.976, 12.668], [5.568, 6.792, 23.072], [2.749, 1.172, 21.367], [1.703, 6.49, 21.527], [9.923, 4.924, 15.739], [6.345, 8.237, 17.72], [6.028, 4.319, 23.576], [7.957, 5.284, 15.644], [2.466, 10.352, 17.806], [2.231, 9.783, 15.709], [9.975, 7.226, 18.925], [6.857, 2.833, 22.657], [1.433, 10.196, 19.521], [1.188, 1.144, 15.137], [8.714, 7.914, 17.065], [2.115, 10.39, 11.708], [8.795, 0.041, 14.211], [3.336, 3.805, 12.267], [6.061, 8.836, 13.767], [0.235, 6.607, 15.279], [5.702, 8.394, 11.742], [4.785, 9.584, 15.523], [7.142, 6.681, 16.681], [5.447, 1.388, 15.593], [10.308, 8.216, 15.975], [9.912, 4.153, 13.93], [3.04, 6.637, 13.709], [7.503, 10.231, 15.487], [9.635, 5.465, 17.978], [4.14, 2.935, 18.863], [3.582, 8.404, 13.634], [0.841, 1.096, 17.338]]}, "structure_after_r2SCAN": {"cell_angstrom": [10.5, 10.5, 29.0], "elements": "Si Si O O Si O Si O Si Si O O O O O O Si O O Si O O Si O O O O O Si O O O O Si O O Si Si O O Si O Si Si O O Si Si O O O O O O Si O O O O O O O Si O O Si O Si Si O O Si O O O O O O Hf O Hf O O O Hf O O O O O O O Hf O O Hf O O O Hf O Hf Hf Hf Hf O Hf O Hf Hf O Hf O O O O O Hf O O Hf Hf O O Hf Hf O O O O O O O O O Hf Hf O O O Hf O Hf Hf O Dy O O Ga Dy Dy O O O Ga Dy Ga O Ga O O O O O", "tags": "01010000111000011101111001001111111001100001110001010110001110011110111022211112211121111122122211112122122121122121211221212111121112221121111211111111111111111111", "positions_angstrom": [[4.026, 0.804, 6.073], [9.302, 3.901, 10.512], [7.85, 9.579, 5.227], [7.655, 6.63, 9.889], [6.425, 9.243, 5.985], [7.815, 1.216, 8.441], [9.622, 6.257, 5.902], [5.628, 2.714, 8.72], [4.769, 8.419, 10.409], [3.484, 8.824, 15.058], [2.149, 5.89, 12.107], [0.784, 2.546, 5.382], [5.471, 4.987, 5.433], [0.204, 5.222, 5.202], [9.85, 6.064, 7.521], [5.426, 7.791, 9.068], [6.976, 2.194, 9.45], [1.567, 9.783, 9.246], [6.724, 6.075, 7.494], [6.334, 6.456, 9.0], [10.32, 4.123, 9.326], [3.508, 3.894, 10.141], [3.302, 0.598, 10.821], [9.876, 7.841, 5.555], [8.093, 5.905, 5.393], [7.972, 10.014, 12.589], [2.8, 4.302, 5.321], [1.184, 4.244, 7.395], [8.119, 6.397, 11.421], [6.57, 1.463, 10.861], [1.444, 6.157, 9.366], [2.583, 1.514, 9.66], [9.782, 1.7, 13.941], [4.648, 4.024, 9.041], [5.563, 5.209, 9.642], [3.598, 0.368, 7.606], [8.024, 10.09, 8.35], [2.008, 6.815, 10.741], [4.212, 5.304, 13.678], [4.524, 2.376, 5.917], [1.084, 0.961, 5.685], [5.212, 10.276, 5.601], [9.383, 9.387, 5.797], [8.698, 9.331, 11.304], [9.876, 2.758, 11.511], [10.33, 9.822, 14.77], [1.238, 4.073, 5.783], [2.177, 0.593, 8.395], [4.113, 4.438, 7.574], [5.892, 0.832, 13.398], [6.049, 7.687, 5.586], [4.289, 9.983, 10.218], [2.629, 0.649, 5.205], [8.042, 9.488, 9.844], [10.416, 2.921, 13.016], [6.734, 9.429, 7.587], [9.28, 9.691, 7.402], [1.032, 0.646, 7.273], [7.896, 3.444, 9.883], [4.068, 1.632, 11.797], [1.003, 8.012, 11.139], [10.432, 10.447, 5.104], [4.257, 4.004, 6.017], [5.636, 3.392, 12.587], [9.282, 5.283, 11.322], [1.068, 9.57, 10.778], [10.113, 10.122, 11.177], [0.467, 5.274, 8.415], [5.694, 1.84, 12.168], [8.821, 7.808, 11.818], [3.448, 7.487, 10.579], [6.55, 6.152, 5.9], [5.616, 9.894, 22.817], [8.082, 8.474, 21.474], [3.067, 10.017, 22.93], [1.603, 2.822, 19.164], [3.465, 8.656, 17.526], [0.282, 1.279, 20.92], [2.412, 3.186, 17.371], [10.59, 10.045, 22.973], [9.918, 1.471, 22.62], [3.303, 1.659, 16.314], [0.231, 8.242, 20.824], [0.996, 3.714, 16.092], [9.685, 4.808, 22.487], [0.897, 8.192, 17.308], [1.537, 2.679, 13.166], [6.784, 5.514, 17.862], [6.66, 3.444, 19.324], [0.327, 4.857, 20.907], [3.178, 6.675, 22.858], [8.106, 4.622, 21.303], [5.718, 1.684, 18.938], [0.682, 3.134, 22.766], [8.551, 6.5, 22.948], [6.838, 10.079, 21.247], [9.257, 2.851, 18.805], [5.841, 3.53, 15.35], [5.479, 5.252, 20.746], [2.62, 6.854, 17.537], [5.646, 1.418, 21.011], [5.053, 8.721, 18.773], [4.321, 8.357, 22.368], [2.011, 3.13, 21.241], [7.72, 9.905, 17.318], [2.834, 8.384, 20.954], [1.723, 10.08, 21.324], [3.023, 7.262, 15.473], [4.373, 1.171, 22.621], [10.487, 1.327, 18.848], [8.432, 6.607, 19.751], [9.743, 8.15, 22.525], [0.491, 6.56, 22.829], [4.306, 6.78, 18.802], [2.912, 4.922, 21.013], [1.423, 6.597, 19.162], [5.899, 1.861, 23.628], [5.082, 4.878, 18.713], [9.314, 10.243, 18.407], [8.769, 3.08, 23.329], [7.047, 6.449, 21.43], [8.369, 4.597, 19.016], [8.157, 0.99, 21.899], [6.686, 10.187, 19.259], [4.441, 5.058, 22.522], [6.198, 5.04, 14.126], [6.145, 7.009, 14.96], [3.344, 4.976, 17.345], [6.689, 1.22, 17.269], [3.598, 3.135, 22.691], [5.561, 8.345, 20.715], [4.266, 0.191, 18.647], [7.081, 5.899, 12.522], [5.67, 6.887, 22.804], [2.851, 1.266, 21.099], [1.805, 6.584, 21.259], [10.012, 5.039, 15.531], [6.446, 8.307, 17.487], [6.13, 4.413, 23.308], [8.033, 5.347, 15.454], [2.576, 10.438, 17.552], [2.276, 9.813, 15.495], [10.068, 7.344, 18.684], [6.959, 2.928, 22.389], [1.548, 10.299, 19.268], [1.27, 1.167, 14.889], [8.824, 7.993, 16.836], [2.124, 10.406, 11.712], [8.846, 0.126, 14.056], [3.339, 3.841, 12.209], [6.125, 8.914, 13.643], [0.352, 6.694, 15.028], [5.771, 8.367, 11.638], [4.829, 9.645, 15.384], [7.25, 6.774, 16.45], [5.494, 1.467, 15.456], [10.423, 8.299, 15.73], [9.948, 4.253, 13.74], [3.087, 6.692, 13.572], [7.57, 10.238, 15.311], [9.745, 5.567, 17.74], [4.268, 2.993, 18.551], [3.654, 8.457, 13.458], [0.943, 1.201, 17.083]]}, "notes_on_the_results": {"known_limit": "Where our DFT code holds a lanthanide's 4f shell in the core, it uses pslibrary's PAW files with an added f projector. That projector was set by agreement with VASP, so a repeat in VASP isn't wholly independent. "}, "run_times": ["melt and quench of 2 cells with the learned potential PET-MAD, 64 runs (164 atoms): 2,379 to 7,115 s each on 4 vCPUs (AMD EPYC, Intel Xeon).", "r²SCAN relaxation in our DFT code, 128 runs (164 atoms): 133 to 1,207 s each on 16 vCPUs (AMD EPYC, Intel Xeon).", "HSE06 single point in our DFT code, 4 runs (164 atoms): 446 to 975 s each on 16 vCPUs (AMD EPYC, Intel Xeon)."]}